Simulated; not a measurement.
{"material": "amorphous Nd₀.₅Zn₀.₅O₀.₉₁N₀.₂₃ on monolayer WSe₂", "family": "amorphous insulators on monolayer channels", "design": {"channel": "WSe2", "host": "Zn", "guest": "Nd", "share": 0.5, "nitrogen": 0.2}, "what": "one cell of amorphous Nd₀.₅Zn₀.₅O₀.₉₁N₀.₂₃", "formula": "Nd26Zn26N12O47", "method": "Quenched from the melt with the learned potential PET-MAD, which also gave the vibrations, and relaxed with its cell in r²SCAN (our DFT code). The gap with vibrations is from one snapshot, so its difference from the gap at rest is noisy. A gap is at Γ. It passes over one filled level for every 20 anions, and up to as many empty ones that are spread over fewer than ten atoms. The optical permittivity is from r²SCAN in VASP.", "check_against_measurements": {"summary": "This method failed its check, against 20 barriers for holes by photoemission on MoS₂ and WS₂ of one or more layers. A change of insulator was 1.31 eV off (root mean square), where 0.5 was allowed and predicting no change gives 1.28. The values were 1.0 eV off, and the worst, one each of TiO₂ and ZnO, 2.5 eV. Three changes of channel on silica were 0.95 eV off, against 0.57. Six conduction edges by internal photoemission were from 0.4 eV too low to 1.4 eV too high. These figures are from before hydrogen was tethered to the anions in the melt. The channel's gap, which the barrier for electrons subtracts, is unchecked, as are the density, the permittivity and the bonds.", "properties": {}}, "known_limit": "Where our DFT code holds a lanthanide's 4f shell in the core, it uses pslibrary's PAW files with an added f projector. That projector was set by agreement with VASP, so a repeat in VASP isn't wholly independent.", "caveats": ["The learned potential treated Nd as La. DFT has Nd with its 4f shell in the core, so the edges leave out any 4f levels.", "By our own rule, a cell is partly crystallised if its cations' strongest Bragg peak is over half a perfect crystal's. Glassy ones have 0.15 to 0.4 of it, and some lie between.", "The hybrid's gaps of these glasses can miss those of real films by about 2 eV either way. Silica's is 9.9 eV against a measured 8.9 (Afanas'ev and Stesmans, 2000)."], "quench_ps": 13.8, "partly_crystallised": false, "density_g_cm3": 6.131, "optical_permittivity_zz": 4.603, "gap_ev": {"r2scan": 1.878, "hse06": 2.665, "dielectric_dependent_pbe0": 3.138, "dielectric_dependent_pbe0_with_vibrations": 3.068}, "cations": {"Nd": {"anions_around": 6.038, "median_bond_angstrom": 2.419}, "Zn": {"anions_around": 3.462, "median_bond_angstrom": 1.978}}, "largest_force_left_ev_angstrom": 0.053, "structure_from_learned_potential": {"lattice_angstrom": [[12.098, 0.0, 0.0], [0.0, 12.098, 0.0], [0.0, 0.0, 12.098]], "sites_fractional": [["O", 0.356, 0.503, 0.4872], ["Nd", 0.3477, 0.1651, 0.7975], ["O", 0.3582, 0.2613, 0.6147], ["N", 0.0514, 0.291, 0.7041], ["Nd", 0.8632, 0.366, 0.724], ["O", 0.6084, 0.9068, 0.1201], ["Nd", 0.314, 0.1308, 0.4813], ["O", 0.9099, 0.7972, 0.0019], ["O", 0.7629, 0.9743, 0.927], ["Nd", 0.6155, 0.2631, 0.9279], ["O", 0.6311, 0.596, 0.5048], ["Zn", 0.2622, 0.5422, 0.1351], ["O", 0.961, 0.8086, 0.2586], ["Zn", 0.0448, 0.9049, 0.3433], ["O", 0.1111, 0.8869, 0.0782], ["O", 0.113, 0.5464, 0.5031], ["O", 0.9285, 0.4643, 0.8746], ["Zn", 0.6048, 0.5467, 0.8939], ["Nd", 0.0096, 0.6675, 0.1292], ["O", 0.1979, 0.6744, 0.1963], ["Zn", 0.4815, 0.6076, 0.4544], ["Nd", 0.2432, 0.6296, 0.3868], ["Nd", 0.4117, 0.3862, 0.3309], ["Zn", 0.1142, 0.1045, 0.2875], ["Zn", 0.1629, 0.1942, 0.0372], ["Zn", 0.2332, 0.9162, 0.7426], ["N", 0.1705, 0.9886, 0.3802], ["O", 0.5654, 0.8365, 0.8849], ["Nd", 0.6087, 0.2117, 0.2514], ["Nd", 0.0069, 0.1773, 0.5374], ["O", 0.4807, 0.3349, 0.1487], ["O", 0.2309, 0.496, 0.7712], ["Zn", 0.3671, 0.3426, 0.0419], ["N", 0.2644, 0.2695, 0.9456], ["O", 0.4485, 0.1968, 0.3655], ["Zn", 0.2763, 0.9439, 0.2812], ["O", 0.7025, 0.7069, 0.243], ["Zn", 0.7314, 0.2496, 0.5214], ["O", 0.5999, 0.8949, 0.4064], ["Nd", 0.7806, 0.826, 0.3584], ["O", 0.2784, 0.0176, 0.6321], ["Nd", 0.8822, 0.2095, 0.0496], ["Nd", 0.4424, 0.933, 0.9966], ["N", 0.3669, 0.8929, 0.1783], ["O", 0.513, 0.0848, 0.8742], ["Zn", 0.4925, 0.7361, 0.7775], ["N", 0.4974, 0.5731, 0.7804], ["Zn", 0.3785, 0.4668, 0.8454], ["Nd", 0.7087, 0.7681, 0.0171], ["O", 0.7452, 0.6432, 0.8595], ["O", 0.1835, 0.2015, 0.1921], ["O", 0.3347, 0.7599, 0.9778], ["O", 0.0157, 0.3584, 0.0892], ["Nd", 0.9362, 0.9462, 0.8683], ["Zn", 0.5232, 0.2203, 0.6089], ["O", 0.8032, 0.2459, 0.8755], ["O", 0.6125, 0.3899, 0.3436], ["N", 0.6543, 0.4402, 0.9952], ["O", 0.8582, 0.0229, 0.1704], ["O", 0.1662, 0.2629, 0.4586], ["N", 0.7282, 0.1417, 0.4031], ["O", 0.5539, 0.6684, 0.0772], ["Zn", 0.4217, 0.6261, 0.0178], ["Nd", 0.9814, 0.8688, 0.6001], ["Zn", 0.9589, 0.9097, 0.1241], ["O", 0.8526, 0.8262, 0.7297], ["Nd", 0.0946, 0.3502, 0.28], ["Nd", 0.2371, 0.6829, 0.8355], ["Nd", 0.4374, 0.8825, 0.5635], ["N", 0.3223, 0.5046, 0.9981], ["O", 0.7999, 0.3285, 0.2084], ["O", 0.9807, 0.0415, 0.6926], ["Zn", 0.7992, 0.4826, 0.9608], ["O", 0.2812, 0.9898, 0.8829], ["O", 0.8391, 0.5756, 0.0887], ["Nd", 0.9289, 0.5451, 0.4742], ["Zn", 0.5451, 0.4367, 0.7063], ["Nd", 0.637, 0.9781, 0.77], ["Zn", 0.7147, 0.0126, 0.0782], ["O", 0.3493, 0.7947, 0.719], ["N", 0.8767, 0.338, 0.5061], ["O", 0.6865, 0.167, 0.0801], ["Zn", 0.2493, 0.8026, 0.1123], ["N", 0.0426, 0.1091, 0.951], ["O", 0.4668, 0.3329, 0.8145], ["O", 0.0978, 0.8184, 0.7635], ["O", 0.9243, 0.9685, 0.4397], ["O", 0.9825, 0.52, 0.282], ["O", 0.3926, 0.7456, 0.4333], ["Nd", 0.1198, 0.4159, 0.9166], ["Nd", 0.5123, 0.7827, 0.2601], ["Nd", 0.6386, 0.5197, 0.1843], ["Zn", 0.6219, 0.0417, 0.4725], ["N", 0.5321, 0.0617, 0.6036], ["O", 0.4713, 0.5793, 0.2878], ["O", 0.8617, 0.7338, 0.5049], ["O", 0.0878, 0.6156, 0.9492], ["N", 0.6341, 0.339, 0.6172], ["O", 0.9776, 0.1855, 0.3258], ["Nd", 0.9365, 0.6554, 0.8331], ["Nd", 0.7208, 0.6829, 0.6534], ["O", 0.8799, 0.5563, 0.6653], ["Zn", 0.8438, 0.3021, 0.3544], ["Nd", 0.2163, 0.4039, 0.6022], ["Zn", 0.0417, 0.1699, 0.8011], ["Zn", 0.6381, 0.4399, 0.4896], ["Zn", 0.8556, 0.0745, 0.3291], ["Zn", 0.1579, 0.9935, 0.9752], ["Zn", 0.8969, 0.4477, 0.1638], ["O", 0.5864, 0.8192, 0.662], ["O", 0.2442, 0.464, 0.2709]]}, "structure_after_r2scan": {"lattice_angstrom": [[12.201, -0.199, 0.336], [-0.199, 12.047, -0.049], [0.336, -0.049, 11.75]], "sites_fractional": [["O", 0.3686, 0.4967, 0.4777], ["Nd", 0.3639, 0.1574, 0.7878], ["O", 0.3512, 0.2571, 0.6162], ["N", 0.062, 0.2968, 0.7171], ["Nd", 0.8782, 0.3629, 0.7387], ["O", 0.5866, 0.9178, 0.1097], ["Nd", 0.307, 0.136, 0.4758], ["O", 0.9066, 0.8004, 0.9898], ["O", 0.762, 0.9799, 0.9225], ["Nd", 0.5993, 0.2685, 0.9525], ["O", 0.6434, 0.6194, 0.4777], ["Zn", 0.2443, 0.5435, 0.1338], ["O", 0.9312, 0.8056, 0.2507], ["Zn", 0.022, 0.898, 0.3326], ["O", 0.1041, 0.8824, 0.0936], ["O", 0.1268, 0.5451, 0.5113], ["O", 0.9368, 0.4668, 0.8884], ["Zn", 0.6068, 0.555, 0.9061], ["Nd", 0.0047, 0.6708, 0.1341], ["O", 0.1826, 0.6698, 0.2075], ["Zn", 0.4876, 0.6141, 0.446], ["Nd", 0.2581, 0.6222, 0.3859], ["Nd", 0.4162, 0.3913, 0.298], ["Zn", 0.1163, 0.0924, 0.2916], ["Zn", 0.1432, 0.2011, 0.0478], ["Zn", 0.2367, 0.9163, 0.7357], ["N", 0.1434, 0.9739, 0.3968], ["O", 0.56, 0.8445, 0.8804], ["Nd", 0.6279, 0.2309, 0.2647], ["Nd", 0.0127, 0.1785, 0.5522], ["O", 0.4648, 0.3044, 0.1207], ["O", 0.2399, 0.5101, 0.7662], ["Zn", 0.3493, 0.3287, 0.0167], ["N", 0.2364, 0.2571, 0.9193], ["O", 0.4606, 0.2219, 0.3887], ["Zn", 0.2594, 0.9275, 0.3013], ["O", 0.6962, 0.7352, 0.2118], ["Zn", 0.7369, 0.2598, 0.5373], ["O", 0.6017, 0.898, 0.4008], ["Nd", 0.7653, 0.7953, 0.3767], ["O", 0.2984, 0.0146, 0.6229], ["Nd", 0.8745, 0.2038, 0.045], ["Nd", 0.4326, 0.934, 0.9952], ["N", 0.3564, 0.8921, 0.1892], ["O", 0.5114, 0.0863, 0.8822], ["Zn", 0.4984, 0.7367, 0.7724], ["N", 0.5128, 0.5752, 0.7801], ["Zn", 0.3814, 0.4775, 0.8389], ["Nd", 0.702, 0.789, 0.0041], ["O", 0.7459, 0.6497, 0.8661], ["O", 0.1932, 0.1952, 0.199], ["O", 0.3305, 0.7558, 0.9821], ["O", 0.0293, 0.3403, 0.0904], ["Nd", 0.9344, 0.9549, 0.8511], ["Zn", 0.5136, 0.227, 0.5658], ["O", 0.7904, 0.2519, 0.8795], ["O", 0.6109, 0.414, 0.3187], ["N", 0.6545, 0.4454, 0.0069], ["O", 0.8509, 0.0289, 0.163], ["O", 0.1713, 0.2627, 0.4604], ["N", 0.7343, 0.1535, 0.4051], ["O", 0.5536, 0.6662, 0.0532], ["Zn", 0.4136, 0.6221, 0.0184], ["Nd", 0.9822, 0.8599, 0.5853], ["Zn", 0.9426, 0.9087, 0.114], ["O", 0.8603, 0.8115, 0.728], ["Nd", 0.0983, 0.341, 0.2873], ["Nd", 0.2336, 0.6929, 0.8334], ["Nd", 0.4544, 0.8854, 0.5648], ["N", 0.3135, 0.4939, 0.9995], ["O", 0.8173, 0.3085, 0.217], ["O", 0.9683, 0.0285, 0.6704], ["Zn", 0.8018, 0.4755, 0.9711], ["O", 0.2777, 0.9887, 0.8821], ["O", 0.8472, 0.5635, 0.1079], ["Nd", 0.946, 0.5329, 0.4886], ["Zn", 0.5523, 0.4334, 0.7116], ["Nd", 0.637, 0.9878, 0.7705], ["Zn", 0.7055, 0.0175, 0.0843], ["O", 0.3596, 0.7984, 0.7197], ["N", 0.8901, 0.33, 0.5226], ["O", 0.6822, 0.1704, 0.0899], ["Zn", 0.2409, 0.8004, 0.1204], ["N", 0.0346, 0.0973, 0.9585], ["O", 0.4637, 0.3341, 0.8291], ["O", 0.101, 0.8165, 0.7538], ["O", 0.8903, 0.9429, 0.4345], ["O", 0.9908, 0.5064, 0.2893], ["O", 0.3972, 0.7501, 0.4352], ["Nd", 0.1222, 0.427, 0.9147], ["Nd", 0.5097, 0.7978, 0.2549], ["Nd", 0.6476, 0.5496, 0.1776], ["Zn", 0.6351, 0.0431, 0.4748], ["N", 0.542, 0.0709, 0.6102], ["O", 0.4654, 0.5923, 0.2736], ["O", 0.8727, 0.7099, 0.5055], ["O", 0.0882, 0.6249, 0.9537], ["N", 0.6204, 0.3514, 0.5931], ["O", 0.9839, 0.1711, 0.3415], ["Nd", 0.9365, 0.6613, 0.8392], ["Nd", 0.7284, 0.6768, 0.6622], ["O", 0.8761, 0.5495, 0.6785], ["Zn", 0.8591, 0.2802, 0.3668], ["Nd", 0.2291, 0.4047, 0.6016], ["Zn", 0.0886, 0.1922, 0.8306], ["Zn", 0.6334, 0.4582, 0.4738], ["Zn", 0.8507, 0.0622, 0.3311], ["Zn", 0.1514, 0.9911, 0.9826], ["Zn", 0.9078, 0.435, 0.1712], ["O", 0.6048, 0.8231, 0.6551], ["O", 0.2458, 0.4576, 0.2718]]}, "run_times": ["r²SCAN and HSE06 on the channel in our DFT code, 2 runs (3 to 12 atoms): 24 to 45 s each on 16 vCPUs (AMD EPYC, Intel Xeon).", "melt, quench and vibrations of the glass with PET-MAD, 6 runs (111 atoms): 987 to 1,291 s each on 4 vCPUs (Intel Xeon).", "r²SCAN relaxation of the glass in our DFT code, with no result: 482 s on 16 vCPUs (AMD EPYC).", "r²SCAN relaxation of the glass in our DFT code, 5 runs (111 atoms): 195 to 603 s each on 16 vCPUs (AMD EPYC).", "levels of the glass in our DFT code, once with HSE06 and twice with dielectric-dependent PBE0, 5 runs (111 atoms): 433 to 662 s each on 16 vCPUs (AMD EPYC, Intel Xeon).", "melt and quench of the film with PET-MAD, 16 runs (144 atoms): 1,011 to 2,957 s each on 4 vCPUs (AMD EPYC, Intel Xeon).", "relaxation of the sheet on the film with PET-MAD and D3, 16 runs (180 atoms): 258 to 596 s each on 4 vCPUs (AMD EPYC, Intel Xeon).", "r²SCAN+rVV10 relaxation of the stack in our DFT code, 16 runs (180 atoms): 125 to 251 s each on 16 vCPUs (AMD EPYC)."]}